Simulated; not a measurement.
{"formula": "K3PrY2Te6", "space_group": "C2/m", "property": "refractive index and optical absorption", "method": {"name": "r²SCAN+rVV10 by independent particles, moved to HSE06's gap, without excitons, local fields, phonons or spin–orbit coupling", "program": "our DFT code", "known_error": "We have no test with 4f electrons held in the core, and in our tests on 54 other crystals with direct gaps over 1.2 eV, it missed the refractive index measured below the gap by 3% on average."}, "notes": ["If p, d or f levels of Te form a band edge, spin–orbit coupling mixes them, which can brighten a weak or forbidden transition, though not one that parity forbids, and can shrink the spread between polarisations. The 4f electrons of Pr are held in the core, so every transition from or to them is missing, and the real crystal can absorb light below these onsets.", "The onsets share the error of HSE06's gap. In our tests on six semiconductors with 4f electrons in the core, HSE06's gap was narrower than the measured one, mostly an edge of absorption, by 0.35 eV on average and by up to 0.6.", "Coordinates of k are in the reciprocal axes of the conventional cell.", "The remaining notes are on the crystal's structure and ground state.", "Pr is calculated as trivalent, with its 4f electrons held in the core, so their moment and levels are left out. Its PAW file is pslibrary's, regenerated with an added f projector that was set by agreement with VASP.", "The gap in r²SCAN+rVV10 is typically 20 to 30% too narrow, by our tests.", "With spin–orbit coupling a gap in r²SCAN+rVV10 is usually too narrow, so it needn't be nearer the real one than the gap without.", "The ground state's values with spin–orbit coupling are our DFT code's without it, plus the changes that VASP finds in r²SCAN, since our DFT code can't add it with our PAW files that hold 4f electrons in the core."], "caution": "Some of these results are doubtful; see the notes after them.", "structure": {"cell": {"a": 7.821, "b": 13.547, "c": 8.517, "beta": 107.85}, "sites": [["K", "2a", 0, 0, 0], ["K", "4g", 0, 0.3363, 0], ["Pr", "2d", 0, 0.5, 0.5], ["Y", "4h", 0, 0.1671, 0.5], ["Te", "4i", 0.229, 0, 0.7138], ["Te", "8j", 0.2428, 0.3289, 0.7149]], "relaxed_in": "r²SCAN+rVV10", "starting_structure": "a calculated one from the Alexandria database"}, "values": {"refractive_index_at_long_wavelengths": 2.48, "electronic_permittivity": 6.16, "refractive_index_at_589_nm": 2.78, "refractive_index_at_589_nm_by_polarisation": {"perpendicular to the ab plane": 2.58, "along b": 2.88, "along a": 2.88}, "birefringence_at_long_wavelengths": 0.169, "birefringence_at_589_nm": 0.305, "abbe_number": null, "onset_of_direct_absorption_at_1_per_μm_eV": 2.8, "onset_above_band_gap_eV": 0.87, "onset_of_direct_absorption_at_10_per_μm_eV": 2.91, "direct_absorption_at_589_nm_per_μm": 0, "efficiency_of_an_ideal_solar_cell_0.5_μm_thick_by_direct_absorption_percent": 4.8}, "ground_state": {"method": "r²SCAN+rVV10", "program": "our DFT code", "energy_above_hull_meV_per_atom": 3, "magnetic_order_without_4f_moments": "none"}, "notes_on_the_results": {"notes": ["Every transition is moved up by 0.41 eV, which makes the least direct gap 2.55 eV, as in HSE06. The band gap in HSE06 is 1.93 eV, and without phonons nothing is absorbed between the two.", "The transition across r²SCAN+rVV10's least direct gap, at a point near k = (0, 0.84, 0), is forbidden or nearly so: its Kane energy 2|p|²/m is under 0.01 eV. The first transition at that point whose mean Kane energy is 1 eV or more lies 0.44 eV higher.", "Some polarisation reaches 1 per μm at 2.79 eV, and at 2.89 eV all of them do, a spread of 0.10 eV. The first polarisation lies at 3° from a and the last perpendicular to the ab plane, 86° apart.", "Up to 10 eV, the mean ε₂, smoothed by 0.1 eV, has peaks of 11 at 3.2 eV and 9.5 at 5.2 eV.", "The mean index rises by 0.3787 from 656 to 486 nm, for an Abbe number of 4.7, which doesn't count, since the crystal absorbs at or near those wavelengths.", "Sunlight (AM1.5G) offers 16.2 mA/cm² above the band gap of 1.93 eV, of which a film 500 nm thick on a mirror, with no reflection at its front, absorbs 3.3 by direct transitions. With only the radiative loss of a perfect absorber with that gap, a film's efficiency would be 4.8%. With so indirect a gap a real film also absorbs with a phonon's help, as silicon does, and could be far more efficient.", "Spin–orbit coupling, which is left out, narrows the least direct gap by an estimated 0.12 eV, and may move the onsets by as much.", "The remaining notes are on the crystal's structure and ground state.", "The ground state's band edges weren't searched for again with spin–orbit coupling, so its gap with that may be too wide."]}, "run_times": {"this_property": ["Our DFT code, HSE06 single point with band energies (12 atoms, 3×3×3 k-mesh, bands at 8 k-points): 4.0 min on 16 vCPUs (Intel Xeon).", "Our DFT code, r²SCAN+rVV10 single point with independent-particle optics (12 atoms, 36 k-points, 166 bands, k·p interpolation between the k-points): 3.1 min on 4 vCPUs (Intel Xeon).", "Our DFT code, r²SCAN+rVV10 single point with independent-particle optics (12 atoms, 36 k-points, 1 k-point for the optics, 40 empty bands): 69 s on 4 vCPUs (Intel Xeon).", "Together these used 81 vCPU-minutes."]}}